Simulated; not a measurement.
{"property": "capture of carriers at a defect's level", "host": "wurtzite AlN", "formula": "AlN", "space_group": "P6_3mc", "defect": "B on a site of Al next to Si on a site of Al", "symbol": "B_Al–Si_Al", "level": "(+1/0)", "series": ["Capture at the levels of B_Al–Si_Al in wurtzite AlN", "Capture at the (+1/0) level of B_Al in wurtzite AlN, alone and with a neighbouring defect", "Capture at the (+1/0) level of Si_Al in wurtzite AlN, alone and with a neighbouring defect"], "method": "Every value is calculated by DFT, and not measured, in our plane-wave PAW DFT code. Each is under its method's name: the screened hybrid HSE06; DD-r²SCAN, which is r²SCAN with a share of 1/ε∞ = 0.236 of unscreened exact exchange; the middle-range hybrid HISS; or plain r²SCAN, whose gap is too narrow. The cell has 160 sites, on r²SCAN's lattice, with one mean-value k-point and smooth cutoffs centred on 480 eV (HSE06 and HISS) and 510 eV (DD-r²SCAN and r²SCAN). Each charge's start came from a search of many sites, shapes and spins in r²SCAN and HSE06, on an earlier build. HSE06 relaxed those starts. To find two states that a downhill path joins, one charge's structure is then given the other charge and relaxed. Each method relaxed both states at those spins, and followed each along the line through the minima, with closed shells kept unpolarised. Lower electronic states were searched for at both minima's structures, and not at the other points. The points take a looser SCF tolerance than the default, which moved a test's energy by under 0.2 meV. Where the carrier leaves its orbital on the defect, the difference of the two curves is extended as a straight line. Levels have Kumagai and Oba's correction (Phys. Rev. B 89, 195205), and count from that method's own band edges. The ions beyond the cell are added, as a second vibration that a point charge displaces, to the relaxation energies, Huang–Rhys factors, light, barriers and cross-sections. Cross-sections follow Alkauskas, Yan and Van de Walle (Phys. Rev. B 90, 075202), on each method's anharmonic curves. All take HSE06's electron–phonon coupling with the bands within 26 meV of the edge, uncorrected for the cell's charge, and a point charge's Sommerfeld factor at HSE06's harmonic mean mass. That analysis is by our own code. There is no spin–orbit coupling, dispersion term, vibrational entropy or narrowing of the gap by vibrations.", "lab_check": {"result": "This kind missed most of the marks that were set before it was compared with measurements. Only its levels passed. The figures are HSE06's, mostly for Si, Ge and GaN, and no gate oxide or silicon nitride was checked.", "levels": "Passed in HSE06 and DD-r²SCAN, and missed in the other two. 55 of 57 were found, and missed by 0.13 eV on average (10% of the gap), and by up to 0.67. DD-r²SCAN's missed by 0.13, HISS's by 0.18 and r²SCAN's by 0.28. Differences within a host missed by 0.14 eV, which is 90% of their mean size, though those over 0.2 eV had the right sign in 93% of pairs. The only three in oxides (Ga₂O₃ and ZnO) were all about 0.4 eV too shallow (34 to 71% of their depth). HSE06's gaps of GaN and AlN are 8% too narrow, and the other hybrids' 5 to 16% too wide. Oxides' gaps may be further off.", "relaxation_energies": "Missed. 20 were too large by 0.17 eV on average (53% of the measured mean), as an offset and not a factor, and the other hybrids' were larger still. In GaN about 0.07 eV of that comes from how the measured ones are defined. Changes within a host were good to 28%, and those over 0.1 eV had the right sign in 96% of pairs. Ten phonon energies were 37% too low, largely as they leave out the ions beyond the cell.", "light": "Missed. All 16 energies were too low, by 0.45 eV on average (17%; DD-r²SCAN's missed by 12% and HISS's by 11%) and by up to 1.3 in ZnO, though changes over 0.2 eV within a host all had the right sign. Ten widths in GaN were within 11% on average, but their order was unreliable.", "cross_sections": "Missed badly. 30 of 44 got a value. The 16 that release under three times their relaxation energy were off by a median factor of 10, and by up to 10⁵. The other 14 were off by a median factor of about 6,000, and by up to 10¹⁰ or more, nearly all too low, as were all 7 at attractive centres.", "barriers": "Missed. The cross-sections' own had a value for only 11, which missed by 0.02 eV on average, or as much as their size. Of the 16 classical barriers on the curves, 8 were under 0.1 eV, and the rest were 0.12 to 2.3 eV. So a high barrier or a small cross-section here doesn't show that the real capture is slow."}, "known_error": "A random sample, of 69 levels of 25 defects, was repeated in HSE06 in a cell about twice as large, at one k-point. In gaps over 2 eV the levels moved by 0.3% of the gap on average, the relaxation energies by 1.5% of their mean and the barriers by 5% of theirs. In narrower gaps those were 1.3%, 7% and 27%, the last mostly in a few cases. Cross-sections typically moved under twofold, but at worst by over 10⁵ (in Ge). By the later, fuller set of those repeats, about one in nine distances between the minima, and one in seven Huang–Rhys factors, moved by 10% or more. Searching 26 crossings in all coordinates changed their barriers by about 20% of their mean, and lowered 5 by over 0.1 eV. In a small cell, VASP's HSE06 repeated 172 sums of the two relaxation energies to 0.3% of their mean in the wider gaps, and to 0.5% in the narrower. In one more it ended in another electronic state, and was 55% higher. A barrier that rests on an extended curve is rough. Searching 61 defects again, with three times the random moves, found a lower state at 7 of their 183 stable charges (4%).", "definitions": "Q is the mass-weighted distance along the straight line from the higher charge's minimum (x = 0) to the lower's (x = 1). A charge's relaxation energy is its energy at the other's structure above its own minimum. Its phonon energy is from the cell's curvature along Q about that minimum, and its Huang–Rhys factor counts the phonons in its relaxation. A barrier on the curves is the least classical energy at which the two states meet, with the carrier at its band's edge. Tunnelling or a crossing off the line can make a real activation energy far lower, and a repulsive centre's field adds to it. Marcus's is (released − λ)²/4λ, for the mean relaxation energy λ, where the two are within twofold. A capture is inverted if it releases more than the final charge's relaxation energy. Light's energies are vertical ones, between the level and that band's edge. They're given where they lie in the gap and both charges keep the carrier on the defect, and don't show that it glows. A width is at half height, for a Gaussian. It takes one vibration along the line for all those in the cell, and so is narrower than they would give wherever soft and stiff ones both take part. A cross-section is for direct capture by many phonons alone, into one final structure, and is the coefficient over √(3kT/m), with the density-of-states mass. It leaves out capture through excited or hydrogen-like states, other vibrations, Auger capture and light, so a real one can be far larger. The carrier is taken to be in its band, though many oxides trap holes by themselves. A host's atom between the sites, with an empty site beside it, has sometimes just swung aside by about 1 Å, with its bonds whole. A small v is a vacancy.", "band_gap_eV": {"HSE06": 5.59, "DD-r²SCAN": 6.65, "HISS": 6.62, "r²SCAN": 4.91}, "level_above_valence_band_eV": {"HSE06": 4.96, "DD-r²SCAN": 5.43, "HISS": 5.51, "r²SCAN": 4.32}, "distance_between_the_minima_u½Å": {"HSE06": 1.55, "DD-r²SCAN": 1.49, "HISS": 1.46, "r²SCAN": 1.57}, "longest_move_of_an_atom_Å": {"HSE06": 0.34, "DD-r²SCAN": 0.32, "HISS": 0.31, "r²SCAN": 0.35}, "part_of_each_relaxation_energy_from_ions_beyond_the_cell_eV": 0.2, "states": [{"charge": 1, "net_spin_μB": 0, "structure_in_HSE06": "One B lies 0.41 Å from a 4-fold site of Al, with 3 N at 1.55 Å. One Si lies on a 4-fold site of Al, with 4 N at 1.71 to 1.79 Å. Those two atoms are 3.45 Å apart.", "relaxation_energy_eV": {"HSE06": 1.5, "DD-r²SCAN": 1.64, "HISS": 1.65, "r²SCAN": 1.53}, "phonon_energy_meV": {"HSE06": 63, "DD-r²SCAN": 70, "HISS": 72, "r²SCAN": 63}, "Huang_Rhys_factor": {"HSE06": 22.0, "DD-r²SCAN": 22.0, "HISS": 22.0, "r²SCAN": 23.0}}, {"charge": 0, "net_spin_μB": 1, "structure_in_HSE06": "One Si lies on a 4-fold site of Al, with 4 N at 1.69 to 1.80 Å. Those two atoms are 3.78 Å apart.", "relaxation_energy_eV": {"HSE06": 0.99, "DD-r²SCAN": 1.12, "HISS": 1.11, "r²SCAN": 1.0}, "phonon_energy_meV": {"HSE06": 65, "DD-r²SCAN": 71, "HISS": 72, "r²SCAN": 66}, "Huang_Rhys_factor": {"HSE06": 14.0, "DD-r²SCAN": 15.0, "HISS": 14.0, "r²SCAN": 14.0}}], "electron_capture": {"reaction": "B_Al–Si_Al(+1) + e⁻ → B_Al–Si_Al(0)", "centre": "attractive", "energy_released_eV": {"HSE06": 0.64, "DD-r²SCAN": 1.22, "HISS": 1.11, "r²SCAN": 0.58}, "barrier_rests_on_an_extended_curve_in": "DD-r²SCAN", "barrier_on_the_curves_eV": {"HSE06": 0.05, "DD-r²SCAN": 0.0, "HISS": 0.0, "r²SCAN": 0.07}, "Marcus's_barrier_eV": {"HSE06": 0.07, "DD-r²SCAN": 0.0, "HISS": 0.01, "r²SCAN": 0.09}, "emitted_light_eV": {"DD-r²SCAN": 0.1}, "absorbed_light_that_frees_the_carrier_eV": {"HSE06": 2.14, "DD-r²SCAN": 2.86, "HISS": 2.76, "r²SCAN": 2.11}, "doubts_on_the_cross_section": "With the coupling at B_Al–Si_Al(+1) instead, HSE06 gives 1.9e-15 cm². A value over 1.4e-13 cm² passes what s-wave scattering allows at 300 K, so it only shows that the capture is very fast.", "direct_multiphonon_cross_section_at_300_K_cm²": {"HSE06": 3.8e-14, "DD-r²SCAN": 1.4e-13, "HISS": 1.5e-13, "r²SCAN": 1.8e-14}, "its_range_among_the_hybrids_in_decades": 0.6, "in_HSE06": {"coupling_eV_per_u½Å": 0.071, "coupling_taken_at": "B_Al–Si_Al(0)", "Sommerfeld_factor_at_300_K": 11.0, "coefficient_at_300_K_cm³_per_s": 8e-07, "cross_section_cm²": {"150 K": 7e-14, "450 K": 2.7e-14}, "its_activation_energy_near_300_K_eV": -0.02}}, "hole_capture": {"reaction": "B_Al–Si_Al(0) + h⁺ → B_Al–Si_Al(+1)", "centre": "neutral", "energy_released_eV": {"HSE06": 4.96, "DD-r²SCAN": 5.43, "HISS": 5.51, "r²SCAN": 4.32}, "barrier_on_the_curves_eV": {"DD-r²SCAN": "over 2.5", "HISS": "over 2.5"}, "Marcus's_barrier_eV": {"HSE06": "over 2.5", "DD-r²SCAN": "over 2.5", "HISS": "over 2.5", "r²SCAN": 1.85}, "emitted_light_eV": {"HSE06": 3.46, "DD-r²SCAN": 3.79, "HISS": 3.86, "r²SCAN": 2.8}, "its_width_at_0_K_eV": {"HSE06": 0.82, "DD-r²SCAN": 0.87, "HISS": 0.89, "r²SCAN": 0.82}, "absorbed_light_that_frees_the_carrier_eV": {"DD-r²SCAN": 6.54}, "doubts_on_the_cross_section": "In HSE06 the capture releases over three times its relaxation energy, where one vibration gives far too little, and other routes usually take over.", "direct_multiphonon_cross_section_at_300_K_cm²": {"HSE06": "under 1e-24", "DD-r²SCAN": "under 1e-24", "HISS": "under 1e-24", "r²SCAN": "under 1e-24"}, "in_HSE06": {"coupling_eV_per_u½Å": 0.013, "coupling_taken_at": "B_Al–Si_Al(+1)", "Sommerfeld_factor_at_300_K": 1.0}}, "agreement_between_methods": {"the_level_lies": {"in the gap's upper half": "HSE06, DD-r²SCAN, HISS and r²SCAN"}, "the_lower_barrier_on_the_curves_is": {"the electron's": "HSE06, DD-r²SCAN, HISS and r²SCAN"}, "the_electron's_capture_is": {"not inverted": "HSE06, HISS and r²SCAN", "inverted": "DD-r²SCAN"}, "the_hole's_capture_is": {"inverted": "HSE06, DD-r²SCAN, HISS and r²SCAN"}, "range_of_λ_among_the_hybrids_as_percent_of_its_mean": 10}, "atoms_in_HSE06": {"orbital_that_takes_the_carrier": "By Löwdin's projections at x = 0.5 and one k-point, which can make like atoms differ, it has 46% on B1 (mostly p), 6% on Al1 (mostly p) and 6% on Al2 (mostly p), and 4% on the half of the atoms that is furthest from the defect.", "bonds_and_near_distances_that_change_most_Å_from_+1_to_0": ["Al5–N2 1.972 → 1.919", "Al4–N2 1.975 → 1.923", "Al3–N3 1.974 → 1.923", "Al2–N8 1.883 → 1.933", "Al1–N9 1.889 → 1.937", "N1–B1 1.547 → 1.595"], "columns": "atom | place at x = 0, in Å from the defect's middle | move to x = 1, in Å | moments at x = 0 and 1, in μB | Bader charges likewise", "nearest_atoms": ["B1 | 1.72 0.11 0.09 | 0.29 0.16 0.09 | 0.00 0.34 | 2.22 1.64", "Si1 | -1.72 -0.11 -0.09 | -0.03 -0.01 -0.01 | 0.00 0.00 | 3.13 3.13", "N1 | 1.46 -0.04 1.60 | 0.02 0.01 0.05 | 0.00 0.05 | -2.43 -2.42", "N2 | 2.78 -0.81 -0.55 | 0.04 -0.05 -0.04 | 0.00 0.07 | -2.42 -2.45", "N3 | 1.46 1.50 -0.55 | -0.01 0.05 -0.04 | 0.00 0.06 | -2.42 -2.45", "N4 | -0.35 -0.97 -0.65 | -0.11 -0.06 -0.03 | 0.00 0.00 | -2.35 -2.40", "N6 | -3.22 -0.92 -0.63 | -0.04 0.00 0.00 | 0.00 0.00 | -2.46 -2.46", "N7 | -1.72 -0.08 1.71 | -0.01 0.00 0.00 | 0.00 0.00 | -2.46 -2.47", "Al1 | 4.50 -0.04 -0.05 | -0.06 0.04 0.03 | 0.00 0.09 | 2.48 2.47", "Al2 | 2.98 2.60 -0.05 | 0.00 -0.07 0.02 | 0.00 0.08 | 2.48 2.47", "Al3 | 1.41 1.65 -2.52 | -0.01 0.00 0.01 | 0.00 0.01 | 2.48 2.48", "Al4 | 2.89 -0.94 -2.52 | 0.00 -0.01 0.01 | 0.00 0.01 | 2.48 2.48", "Al5 | 2.89 -2.72 -0.05 | 0.00 0.01 -0.01 | 0.00 0.02 | 2.48 2.48", "N8 | 2.94 4.38 -0.66 | 0.01 -0.02 0.01 | 0.00 0.00 | -2.48 -2.48", "N9 | 6.04 -0.97 -0.66 | -0.02 0.01 0.01 | 0.00 0.00 | -2.48 -2.48"]}, "curves_in_HSE06": {"columns": "x | Q in u½Å | the cell's energy in eV above its own minimum, of B_Al–Si_Al(+1) | of B_Al–Si_Al(0). Brackets mark a point that the curve leaves out, as one charge's electrons are changing their state there or before it, and a dash one that wasn't obtained.", "points": ["-1.70 | -2.64 | 2.658 | –", "-1.22 | -1.89 | 1.385 | –", "-0.76 | -1.18 | 0.571 | –", "-0.34 | -0.53 | 0.124 | (1.089)", "0.00 | 0.00 | 0.000 | 0.787", "0.25 | 0.39 | 0.074 | 0.506", "0.50 | 0.77 | 0.307 | 0.254", "0.75 | 1.16 | 0.713 | 0.071", "1.00 | 1.55 | 1.301 | 0.000", "1.36 | 2.11 | 2.473 | 0.178", "1.65 | 2.56 | 3.692 | 0.619", "1.96 | 3.04 | 5.222 | 1.410", "2.28 | 3.54 | 7.050 | 2.604"]}, "host_crystal": {"primitive_cell_Å": ["3.1071 0.0000 0.0000", "-1.5536 2.6908 0.0000", "0.0000 0.0000 4.9789"], "supercell_matrix": [[-4, 0, 0], [1, -2, 2], [2, 5, 0]], "nearest_image_Å": 12.4, "means_over_directions_in_r²SCAN": {"optical_permittivity": 4.24, "static_permittivity": 8.23, "mean_longitudinal_optical_phonon_meV": 113}, "masses_of_one_band_and_valley_in_HSE06": {"electron": {"density_of_states": 0.3, "harmonic_mean": 0.3}, "hole": {"density_of_states": 1.6, "harmonic_mean": 0.64}}}, "run_times": ["HSE06 relaxation and search for lower electronic states in our DFT code, 3 runs (160 atoms): 16 to 20 s each on one H100.", "HSE06 in our DFT code: both charges' relaxations, the points of both curves, and the searches for lower electronic states (160 atoms): 97 s on one H100.", "HSE06 relaxation of the perfect supercell, and band edges in the primitive cell, in our DFT code (160 atoms): 16 s on one H200.", "HSE06 electron–phonon couplings with the band edges in our DFT code (160 atoms): 84 s on one H100.", "DD-r²SCAN in our DFT code: both charges' relaxations, the points of both curves, and the searches for lower electronic states (160 atoms): 126 s on one H100.", "DD-r²SCAN relaxation of the perfect supercell, and band edges in the primitive cell, in our DFT code (160 atoms): 17 s on one H200.", "HISS in our DFT code: both charges' relaxations, the points of both curves, and the searches for lower electronic states (160 atoms): 181 s on one H100.", "HISS relaxation of the perfect supercell, and band edges in the primitive cell, in our DFT code (160 atoms): 34 s on one H200.", "r²SCAN in our DFT code: both charges' relaxations, the points of both curves, and the searches for lower electronic states (160 atoms): 466 s on 32 vCPUs (AMD EPYC 9755).", "r²SCAN relaxation of the perfect supercell, and band edges in the primitive cell, in our DFT code (160 atoms): 12 s on one H200."]}